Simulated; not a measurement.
{"film": "amorphous Ga–Zn oxide (Ga:Zn = 1:1)", "defect": "none", "method": "Plane-wave PAW DFT in VASP 6.6.1, with the potentials In_d, Ga_d_GW, Zn, O and H, at 450 eV, in a periodic amorphous cell of about 72 metal atoms, made self-consistent at the one k-point (¼, ¼, ¼). Each run begins with a rough one in PBEsol, which in a charged cell gives a BRMIX warning, as it starts from neutral atoms. Every run is a single point at a structure that r²SCAN relaxed in our DFT code, in a cell that a learned potential had quenched. r²SCAN and LAK are meta-GGAs, and HSE06 is a screened hybrid. A shift is a core electron's binding energy, as XPS sees it, less its element's mean in the perfect cell. An initial-state shift has no hole, and is that of the depth of r²SCAN's 1s level, for the metals too. A shift with the hole comes from the cost in total energy of taking an electron from one atom's O 1s, In 3d, Ga 2p or Zn 2p shell and out of the cell, while the valence electrons relax, without spin, and the atoms and the other core electrons are held. That cost less the 1s level's depth is set against its mean over eight O, or two atoms of that metal, drawn at random from the perfect cell, and the difference is added to the initial-state shift. So a cell's drawn atoms of one element have the same mean shift in every method, and the methods' agreement on the metals is partly by construction. The crystals were relaxed in r²SCAN in VASP, and then run likewise. In, Ga and Zn count as bonded to O within 2.65, 2.35 and 2.5 Å, and to H within 2.45, 2.2 and 2.25, and H to O within 1.3.", "film's_making": "The film is modelled by 8 cubic, periodic and stoichiometric cells of 162 atoms, with no surface and no hydrogen of their own. A learned potential cooled each from a melt, at 10 K/ps from 1,900 to 700 K, at no pressure. r²SCAN relaxed the cells to zero pressure, though a cube keeps a shear stress of about 1 GPa, and aged them: it put a vacancy (neutral, and +2) or a proton at each O, or a hydride beside each metal atom, relaxed, undid that and relaxed again, and kept any form that was over 0.04 eV lower with no O–O or metal–metal bond. A wider search can still find lower ones. A sputtered or ALD film isn't made so, and its structure may differ.", "known_errors": "An initial-state shift can have the wrong sign beside a defect: in our first 450 or so defects, r²SCAN's hole added 0.4 to 1.0 eV at a hydroxyl, and took 0.3 to 1.0 eV from a metal with trapped electrons, 0.2 ± 0.1 from a hydride's metal and 0.1 ± 0.2 from an O beside a vacancy. Beside a charged defect that was alone, with no free carriers, the shifts would be roughly 0.2 eV higher for each positive charge and lower for each negative one, which can be 100% of them, and that isn't added. The few drawn atoms leave the zero of the shifts with a hole unsure by about 0.04 eV, or 8% of a shift of 0.5 eV. In five defects' cells, a cutoff of 600 eV or four k-points moved r²SCAN's shifts by at most 0.01 eV, or 2% of their mean size. Between gases, such shifts were within about 5% of those of PySCF with all electrons, though each metal had only two or three gases. No larger cell was tried, and no second code has repeated a film.", "lab_check": "Against hydroxyls' measured O 1s shifts in eight crystalline hydroxides and oxyhydroxides, r²SCAN's were 14% (0.16 eV) off on average, mostly too small, which passes our bar of 25%. LAK's and HSE06's were 12% off. In amorphous InGaZnO₄, ZnGa₂O₄ and ZnAl₂O₄, seven separations of O 1s from a metal's line, less the same in that metal's own oxide, were 92% (0.23 eV) off in r²SCAN, which misses that bar, though the sources themselves scatter by 0.1 to 0.3 eV. The shifts of metal–metal bonds in GaSe and InSe had the right sign and were 33% too small, but are too few for a test. No shift at a vacancy or a hydride was checked.", "series": "XPS shifts: perfect cells of amorphous Ga–Zn oxide (Ga:Zn = 1:1)", "cell": {"name": "cell 1", "atoms": "Ga36 Zn36 O90", "side_Å": 12.61, "film's_density_g/cm³": 5.17}, "atoms": [{"line": "Ga 2p of atom 33", "neighbours": "O at 1.88, 1.88, 1.88 and 1.89 Å; nearest metal Ga at 3.12 Å", "initial-state_shift_in_r²SCAN_eV": 0.32, "shift_with_the_hole_eV": {"r²SCAN": 0.3, "LAK": 0.33, "HSE06": 0.33}}, {"line": "Ga 2p of atom 35", "neighbours": "O at 1.80, 1.83, 1.85 and 1.86 Å; nearest metal Zn at 2.89 Å", "initial-state_shift_in_r²SCAN_eV": -0.39, "shift_with_the_hole_eV": {"r²SCAN": -0.38, "LAK": -0.4, "HSE06": -0.4}}, {"line": "Zn 2p of atom 52", "neighbours": "O at 1.87, 1.95, 1.96 and 1.97 Å; nearest metal Zn at 3.02 Å", "initial-state_shift_in_r²SCAN_eV": -0.34, "shift_with_the_hole_eV": {"r²SCAN": -0.37, "LAK": -0.38, "HSE06": -0.37}}, {"line": "Zn 2p of atom 63", "neighbours": "O at 1.92, 1.96, 2.00 and 2.16 Å; nearest metal Ga at 2.84 Å", "initial-state_shift_in_r²SCAN_eV": 0.29, "shift_with_the_hole_eV": {"r²SCAN": 0.32, "LAK": 0.34, "HSE06": 0.33}}, {"line": "O 1s of atom 96", "neighbours_(and_how_many_O_each_metal_has)": "Ga at 1.85 Å (4 O), Ga at 1.88 Å (4 O), Zn at 1.94 Å (4 O)", "initial-state_shift_in_r²SCAN_eV": 0.11, "shift_with_the_hole_eV": {"r²SCAN": 0.21, "LAK": 0.22, "HSE06": 0.22}}, {"line": "O 1s of atom 116", "neighbours_(and_how_many_O_each_metal_has)": "Ga at 1.94 Å (4 O), Zn at 2.05 Å (4 O), Zn at 2.09 Å (5 O), Zn at 2.10 Å (5 O)", "initial-state_shift_in_r²SCAN_eV": 0.17, "shift_with_the_hole_eV": {"r²SCAN": -0.12, "LAK": -0.13, "HSE06": -0.09}}, {"line": "O 1s of atom 119", "neighbours_(and_how_many_O_each_metal_has)": "Ga at 1.83 Å (4 O), Ga at 1.92 Å (5 O), Zn at 1.93 Å (5 O)", "initial-state_shift_in_r²SCAN_eV": -0.4, "shift_with_the_hole_eV": {"r²SCAN": -0.26, "LAK": -0.26, "HSE06": -0.27}}, {"line": "O 1s of atom 123", "neighbours_(and_how_many_O_each_metal_has)": "Ga at 1.83 Å (4 O), Ga at 1.83 Å (4 O), Zn at 2.05 Å (5 O)", "initial-state_shift_in_r²SCAN_eV": -0.05, "shift_with_the_hole_eV": {"r²SCAN": 0.09, "LAK": 0.09, "HSE06": 0.08}}, {"line": "O 1s of atom 130", "neighbours_(and_how_many_O_each_metal_has)": "Ga at 1.84 Å (4 O), Zn at 1.98 Å (4 O), Zn at 2.04 Å (4 O), Zn at 2.21 Å (4 O)", "initial-state_shift_in_r²SCAN_eV": 0.2, "shift_with_the_hole_eV": {"r²SCAN": 0.08, "LAK": 0.07, "HSE06": 0.09}}, {"line": "O 1s of atom 133", "neighbours_(and_how_many_O_each_metal_has)": "Ga at 1.83 Å (4 O), Ga at 1.94 Å (5 O), Ga at 2.00 Å (5 O)", "initial-state_shift_in_r²SCAN_eV": -0.07, "shift_with_the_hole_eV": {"r²SCAN": -0.03, "LAK": -0.02, "HSE06": -0.02}}, {"line": "O 1s of atom 134", "neighbours_(and_how_many_O_each_metal_has)": "Ga at 1.88 Å (4 O), Zn at 1.93 Å (4 O), Ga at 1.96 Å (5 O)", "initial-state_shift_in_r²SCAN_eV": -0.15, "shift_with_the_hole_eV": {"r²SCAN": -0.15, "LAK": -0.14, "HSE06": -0.16}}, {"line": "O 1s of atom 142", "neighbours_(and_how_many_O_each_metal_has)": "Ga at 1.83 Å (4 O), Zn at 1.93 Å (4 O), Zn at 1.97 Å (5 O)", "initial-state_shift_in_r²SCAN_eV": -0.31, "shift_with_the_hole_eV": {"r²SCAN": -0.32, "LAK": -0.33, "HSE06": -0.35}}], "initial-state_shifts_of_all_its_atoms_in_r²SCAN_eV": {"Ga": {"atoms": 36, "standard_deviation": 0.25, "least": -0.53, "most": 0.57, "mean_by_neighbours,_where_three_or_more_have_them": {"the 30 with 4 O": 0.01, "the 6 with 5 O": -0.06}}, "Zn": {"atoms": 36, "standard_deviation": 0.36, "least": -1.14, "most": 0.61, "mean_by_neighbours,_where_three_or_more_have_them": {"the 29 with 4 O": 0.01, "the 7 with 5 O": -0.05}}, "O": {"atoms": 90, "standard_deviation": 0.36, "least": -1.08, "most": 0.8, "mean_by_neighbours,_where_three_or_more_have_them": {"the 35 with Ga2Zn": -0.02, "the 8 with Ga2Zn2": 0.03, "the 8 with Ga3": 0.22, "the 10 with GaZn2": -0.34, "the 20 with GaZn3": 0.19, "the 3 with Zn4": -0.1}}}, "mean_binding_energy_of_O_1s_less_a_metal_line's,_less_the_same_in_its_crystalline_oxide_eV": {"Ga 2p, against β-Ga₂O₃": {"r²SCAN": -0.13, "LAK": -0.1, "HSE06": -0.13}, "Zn 2p, against ZnO": {"r²SCAN": -0.21, "LAK": -0.18, "HSE06": -0.19}}, "mean_seconds_for_one_hole_on_16_vCPUs,_with_the_last_two_starting_from_r²SCAN's_orbitals": {"the start in PBEsol": 221, "r²SCAN": 266, "LAK": 307, "HSE06": 2498}, "run_times": ["r²SCAN ground state, with core levels and field gradients, in VASP (162 atoms): 800 s on 16 vCPUs (AMD EPYC).", "single points with a core hole in r²SCAN, then LAK, then HSE06, in VASP, 12 runs (162 atoms): 2,550 to 4,320 s each on 16 vCPUs (AMD EPYC, Intel Xeon).", "LAK ground state, with core levels and field gradients, in VASP (162 atoms): 633 s on 16 vCPUs (AMD EPYC).", "HSE06 ground state, with core levels and field gradients, in VASP (162 atoms): 2,301 s on 16 vCPUs (AMD EPYC)."]}